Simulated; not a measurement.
{"formula": "Ba2YUS6", "space_group": "P2_1/c", "property": "magnetic ground state among collinear orders", "method": {"name": "r²SCAN+rVV10", "program": "dft", "known_error": "On compounds of Ce, Yb and the actinides in our tests, it told rightly whether a magnet has a net moment or is an antiferromagnet in 29 of 41, and gave moments to 30 of 43 that have no magnetic order. Its competing phases and elements may have used any of our builds. Put on one zero, their energies agreed within 0.13 meV per atom in nine of ten, but about one magnetic run in fifty ended in another state."}, "notes": ["The moments are spins alone, and a site's is that within a sphere whose radius is about 0.4 of its atom's shortest bond.", "A label such as S1 counts that element's sites, in the structure's order.", "The values with spin–orbit coupling rest on a further run, with no atom moved and the spins started along c. All the others leave it out. A small change in an actinide's spin doesn't show that the coupling matters little.", "A partly filled 5f shell has several states in r²SCAN, and a calculation can end in one that is up to 0.1 eV per atom above the lowest, with another gap and another ranking of the magnetic orders.", "The moments on uranium are the spins alone, without the orbital moment, which opposes the spin and is usually as large or larger. The real moments on uranium, and their order, may be quite different, or they may vanish.", "r²SCAN puts the filled 5f levels of uranium too high and the empty ones too low, so the real gap may be much wider than r²SCAN's.", "With spin–orbit coupling a gap in r²SCAN+rVV10 is usually too narrow, so it needn't be nearer the real one than the gap without."], "caution": "Some of these results are doubtful; see the notes after them.", "values": {"magnetic_order": "antiferromagnetic", "kind_of_order_is_decided_in_this_method": true, "net_moment_μB_per_formula_unit": 0.0, "site_moments_μB": {"U": [1.16, -1.16], "S1": [0.04, -0.04], "S2": [0.04, -0.04], "S3": [0.04, -0.04]}, "with_spin_orbit": {"sizes_of_spin_moments_μB": {"U": 1.06}}, "without_it_on_the_same_k_points": {"sizes_of_spin_moments_μB": {"U": 1.16}}, "list_of_orders": [{"order": "the ground state's order (spins opposed in all of the U–U pairs at 7.17 Å, half at 7.28 Å and none at 7.40 Å)", "energy_meV_per_magnetic_atom": -1.7}, {"order": "spins opposed in none of the U–U pairs at 7.17 Å, half at 7.28 Å and all at 7.40 Å", "energy_meV_per_magnetic_atom": -1.4}, {"order": "spins opposed in none of the U–U pairs at 7.17 Å, half at 7.28 Å and none at 7.40 Å", "energy_meV_per_magnetic_atom": -0.8}, {"order": "spins opposed in none of the U–U pairs at 7.17 Å, all at 7.28 Å and none at 7.40 Å", "energy_meV_per_magnetic_atom": -0.7}, {"order": "parallel spins", "energy_meV_per_magnetic_atom": 0}]}, "structure": {"cell": {"a": 7.168, "b": 7.399, "c": 12.529, "beta": 124.9}, "sites": [["Ba", "4e", 0.2658, 0.0605, 0.7498], ["Y", "2a", 0, 0, 0], ["U", "2d", 0.5, 0, 0.5], ["S", "4e", 0.1704, 0.0169, 0.2546], ["S", "4e", 0.2501, 0.6988, 0.0432], ["S", "4e", 0.3473, 0.2086, 0.0446]], "relaxed_in": "r²SCAN+rVV10", "starting_structure": "a calculated one from the Alexandria database"}, "ground_state": {"method": "r²SCAN+rVV10", "program": "dft", "energy_above_hull_meV_per_atom": 0}, "notes_on_the_results": {"notes": ["By their coarse meshes of k-points, the list's energies can be several meV off.", "Spins are opposed in all of the U–U pairs at 7.17 Å and in half at 7.28 Å. The spins form alternating (1 0 −2) layers, 5.9 Å apart. With its spins parallel, the net moment is 1.00 μB per formula unit, which counts the spin outside the spheres too. The spins lie 7.2 Å or more apart and hardly couple, so they would be paramagnetic at all but the lowest temperatures.", "This is the lowest state found from nine collinear starts. The list's distances and energies, per U, are from rougher runs with fewer k-points, on the structure relaxed from parallel spins. With the full k-points, and relaxed only where that promised a gain, this state lies 1.7 meV per U below parallel spins. Relaxing this order promised next to no gain, so its structure is the one to which the parallel start relaxed. The list leaves out further states, from −0.7 up.", "The ground state's band edges weren't searched for again with spin–orbit coupling, so its gap with that may be too wide."]}}